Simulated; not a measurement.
{"material": "amorphous SiO₂/largely crystalline HfO₂ with an oxide layer of 75% Al and 25% Sr", "family": "dipole layers between amorphous silica and largely crystalline hafnia", "design": {"dopant": "Al", "codopant": "Sr", "share": 25}, "added_cations_1e14_per_cm2": {"Al": 5.44, "Sr": 1.81}, "method": "Learned potentials made this structure. NEP89 quenched the two films, and PET-MAD relaxed them, and then, with every mass set to 25 u, melted the middle of the stack at 5000 K, held it at 3200 K for 4.5 ps, cooled it to 1400 K in 9 ps and then to 100 K, and relaxed it. r²SCAN at 500 eV (PAW, Γ point, dipole correction) then relaxed it for up to 12 steps, towards 0.12 eV/Å. Atoms tagged 0 stayed where the potentials put them, and those tagged 2 moved as one body. The undoped stacks' and crystalline oxides' values were calculated beforehand in the DFT code, with the same PAW files. A threshold shift is the vacuum step of a blank, which is the same stack with a layer of HfO₂, less this stack's.", "check_against_measurements": "This method missed its check: for six elements, differences between mean shifts were 0.32 V off, where 0.25 was allowed and predicting no change gives 0.44. That supports a large change's direction, and not its size. The other quantities are unchecked. Measured with Al alone, in other stacks: +40 mV for each 10¹⁴/cm² (Suarez-Segovia et al., IEEE Electron Device Letters), and +0.12 V for 0.56 nm of its oxide (Zheng et al., IEEE Transactions on Electron Devices, 2022). Measured with Sr alone, in other stacks: the most negative of five caps of unknown dose (Kirsch et al., Applied Physics Letters, 2008), whose shifts were 0.25 to 0.6 V in size (Sivasubramani et al., VLSI Symposium 2007).", "limits": "There is no silicon channel, gate metal or fixed charge, and the layer was put at the interface by hand. The potentials have no explicit long-range electrostatics. PET-MAD's energies favour large dipoles more than r²SCAN's do, so it probably exaggerates differences between layers. The slab's free faces can set its gap. The melt's height is fixed by an assumed volume for each oxide, which the added thickness mostly repeats.", "note": "This is one small glass. Its step scatters from glass to glass by 0.6 to 1.2 V, depending on the layer, so only the mean of many is a prediction. A state's shares are as the DFT code divides it among the atoms, and another division would give other shares.", "zero_of_the_shifts": "The blank only adds HfO₂ to HfO₂, which should shift nothing, yet its vacuum step lies 0.26 ± 0.05 V from that of the stack with no layer, for an unknown cause. So the zero of these shifts is unsure by about that much, and those from the blank were mostly more negative than the measured ones. This layer's mean shift is negative from the blank and positive from the stack with no layer, so the calculation doesn't show which way it moves a threshold.", "threshold_shift_of_all_cells_V": {"mean": -0.218, "standard_error": 0.081, "cells": 128, "mean_from_the_stack_with_no_layer": 0.046}, "r2SCAN": {"vacuum_step_hafnia_less_silica_eV": -2.382, "slab_gap_eV": 3.531, "highest_filled_state_shares": {"O": 0.95, "Si": 0.03, "Hf": 0.0, "Al": 0.0, "Sr": 0.01}, "lowest_empty_state_shares": {"O": 0.39, "Si": 0.0, "Hf": 0.61, "Al": 0.0, "Sr": 0.0}, "threshold_shift_V": 1.212, "largest_force_left_eV_per_angstrom": 0.064, "dopants": {"Al": {"effective_coordination_number": 3.98, "oxygen_bond_angstrom": 1.784, "share_of_its_oxygens_on_Si": 0.58, "share_of_its_oxygens_on_Hf": 0.37}, "Sr": {"effective_coordination_number": 4.55, "oxygen_bond_angstrom": 2.532, "share_of_its_oxygens_on_Si": 0.55, "share_of_its_oxygens_on_Hf": 0.45}}, "Si_O_Si_bridges": 40, "oxygens_on_one_Si": 16, "O_O_bonds": 0}, "structure_from_the_learned_potentials": {"cell_angstrom": [10.5, 10.5, 28.0], "elements": "O O O O O Si Si O O O O O O O Si O O Si O O O Si Si Si Si O O Si O O O Si O Si O O O O O O O Si O O O Si O Si O O Si Si O O Si O Si O O Si Si O O O Si O Si O O Si O Si Hf Hf Hf Hf Hf O O O O Hf O O Hf O Hf Hf Hf O O O O Hf O Hf O O O O O O O O O O O O O O O Hf Hf O Hf O Hf O O O Hf O Hf O O O O Hf O Hf O Hf Hf Hf O O O O O O O O O Hf O O Al Al O Al O Sr O O Al O O Al O Sr Al O O", "tags": "1110111100111110000111101000101100000110110110000100000100101100011000012121212121222121221112221112222122112112122122121111221111112122122122111111111111111111111", "positions_angstrom": [[3.644, 7.858, 12.947], [2.712, 7.759, 10.403], [2.143, 4.476, 9.829], [6.349, 4.383, 5.569], [7.055, 8.822, 9.298], [3.53, 6.996, 11.597], [2.138, 4.311, 11.432], [4.991, 6.456, 11.145], [3.03, 7.819, 5.921], [0.044, 4.913, 8.3], [7.41, 2.319, 8.934], [1.053, 3.13, 16.11], [7.087, 1.223, 14.0], [6.842, 4.534, 10.786], [10.277, 2.209, 15.58], [4.617, 9.996, 6.09], [5.6, 1.878, 5.575], [1.66, 4.864, 8.356], [2.139, 3.711, 7.324], [2.648, 5.678, 12.063], [7.612, 7.046, 11.123], [5.636, 5.277, 15.835], [2.518, 9.004, 9.319], [7.954, 4.515, 5.833], [6.452, 6.053, 10.524], [3.749, 8.804, 8.27], [10.024, 2.492, 7.255], [2.183, 3.877, 5.703], [4.977, 2.349, 10.128], [4.959, 3.397, 7.649], [8.633, 3.922, 12.888], [10.153, 3.774, 13.295], [3.728, 3.622, 5.273], [8.817, 10.15, 5.97], [9.662, 0.844, 5.238], [1.021, 2.878, 5.107], [1.15, 9.013, 8.268], [8.062, 1.765, 11.343], [6.359, 6.337, 8.924], [2.187, 6.271, 7.761], [3.057, 2.995, 11.764], [4.49, 2.186, 11.661], [5.723, 0.973, 8.048], [9.535, 8.546, 9.886], [9.78, 0.531, 9.649], [6.803, 7.678, 8.12], [1.872, 5.429, 5.294], [10.202, 9.527, 8.752], [5.679, 7.827, 6.951], [3.507, 9.504, 15.059], [5.149, 3.364, 6.021], [10.038, 2.383, 5.627], [9.385, 9.998, 7.471], [8.171, 4.303, 7.449], [5.798, 0.552, 6.466], [2.308, 10.351, 10.118], [9.48, 3.697, 8.197], [8.848, 3.365, 5.087], [0.688, 3.796, 11.986], [4.233, 8.568, 6.756], [8.04, 8.548, 10.65], [9.586, 3.085, 9.69], [7.244, 10.468, 6.086], [8.555, 5.945, 5.317], [9.135, 7.288, 6.036], [5.676, 2.92, 12.552], [5.771, 2.397, 8.733], [8.223, 7.359, 7.395], [0.26, 7.228, 6.214], [1.817, 6.752, 6.249], [8.934, 8.699, 5.235], [8.647, 1.749, 9.87], [1.069, 1.413, 22.477], [5.322, 5.01, 18.878], [3.664, 3.163, 21.392], [0.314, 8.515, 18.862], [8.912, 6.663, 21.368], [3.899, 3.363, 19.223], [2.547, 4.912, 21.096], [8.494, 9.619, 15.054], [7.792, 4.914, 21.084], [2.741, 2.9, 17.603], [5.034, 3.167, 22.865], [7.477, 10.157, 22.902], [6.329, 1.411, 22.488], [9.284, 10.203, 18.947], [3.665, 6.665, 21.389], [7.985, 3.348, 17.436], [8.91, 10.163, 21.368], [2.221, 3.161, 22.913], [9.285, 6.648, 19.302], [1.936, 4.847, 17.522], [4.391, 1.591, 14.763], [6.329, 4.913, 22.485], [10.279, 3.163, 22.844], [1.073, 4.91, 22.478], [1.25, 2.987, 19.014], [5.767, 9.378, 13.913], [1.643, 6.571, 15.787], [5.074, 1.419, 20.906], [5.074, 8.413, 20.905], [7.478, 6.663, 22.899], [2.22, 6.663, 22.905], [4.127, 10.095, 19.104], [7.793, 8.412, 21.081], [10.321, 1.416, 20.887], [4.321, 8.233, 17.232], [9.217, 3.274, 19.019], [10.322, 8.417, 20.889], [6.44, 3.315, 18.838], [8.935, 3.067, 15.764], [6.33, 8.41, 22.483], [8.22, 6.78, 17.648], [7.477, 3.164, 22.901], [1.073, 8.414, 22.476], [6.614, 6.614, 19.035], [3.662, 10.166, 21.388], [5.033, 10.166, 22.86], [8.003, 9.459, 11.994], [2.218, 10.164, 22.909], [3.356, 10.124, 17.13], [1.31, 6.742, 18.96], [5.68, 1.348, 18.821], [6.661, 10.111, 18.869], [10.28, 6.664, 22.843], [5.033, 6.665, 22.865], [4.426, 5.158, 16.983], [5.565, 8.415, 18.806], [7.319, 1.449, 17.334], [2.749, 6.826, 17.471], [4.381, 1.51, 17.359], [0.32, 4.88, 18.869], [8.91, 3.164, 21.369], [0.314, 1.152, 18.773], [2.546, 1.415, 21.094], [10.321, 4.911, 20.891], [1.942, 1.047, 17.451], [2.548, 8.417, 21.095], [5.072, 4.918, 20.906], [1.273, 10.142, 19.481], [10.277, 10.169, 22.842], [7.793, 1.412, 21.09], [9.607, 8.29, 17.187], [8.213, 10.057, 17.04], [5.927, 3.901, 15.124], [9.795, 5.275, 17.126], [0.764, 5.005, 15.923], [4.636, 8.084, 14.356], [10.496, 2.194, 13.932], [7.442, 10.056, 13.635], [4.167, 0.716, 12.23], [0.479, 8.592, 15.183], [1.803, 8.748, 17.34], [5.366, 6.623, 15.025], [4.431, 0.121, 13.885], [3.982, 6.602, 19.258], [0.12, 4.915, 14.309], [7.367, 3.301, 11.894], [10.059, 0.906, 16.599], [1.073, 1.188, 11.432], [5.853, 2.378, 14.303], [7.049, 8.348, 17.202], [6.996, 5.242, 16.894]]}, "structure_after_r2SCAN": {"cell_angstrom": [10.5, 10.5, 28.0], "elements": "O O O O O Si Si O O O O O O O Si O O Si O O O Si Si Si Si O O Si O O O Si O Si O O O O O O O Si O O O Si O Si O O Si Si O O Si O Si O O Si Si O O O Si O Si O O Si O Si Hf Hf Hf Hf Hf O O O O Hf O O Hf O Hf Hf Hf O O O O Hf O Hf O O O O O O O O O O O O O O O Hf Hf O Hf O Hf O O O Hf O Hf O O O O Hf O Hf O Hf Hf Hf O O O O O O O O O Hf O O Al Al O Al O Sr O O Al O O Al O Sr Al O O", "tags": "1110111100111110000111101000101100000110110110000100000100101100011000012121212121222121221112221112222122112112122122121111221111112122122122111111111111111111111", "positions_angstrom": [[3.909, 7.984, 12.738], [2.716, 7.749, 10.344], [2.286, 4.52, 9.782], [6.349, 4.383, 5.569], [7.042, 8.828, 9.283], [3.618, 7.037, 11.489], [2.232, 4.452, 11.383], [4.997, 6.345, 11.017], [3.03, 7.819, 5.921], [0.044, 4.913, 8.3], [7.438, 2.3, 8.895], [1.531, 3.416, 15.774], [7.24, 1.296, 13.936], [6.936, 4.527, 10.79], [10.761, 2.447, 15.327], [4.617, 9.996, 6.09], [5.6, 1.878, 5.575], [1.66, 4.864, 8.356], [2.139, 3.711, 7.324], [2.693, 5.803, 12.07], [7.602, 7.064, 11.113], [6.007, 5.39, 15.555], [2.511, 9.014, 9.3], [7.954, 4.515, 5.833], [6.502, 6.023, 10.484], [3.749, 8.804, 8.27], [10.024, 2.492, 7.255], [2.183, 3.877, 5.703], [5.032, 2.475, 10.108], [4.959, 3.397, 7.649], [8.757, 4.0, 12.855], [10.311, 3.961, 13.136], [3.728, 3.622, 5.273], [8.817, 10.15, 5.97], [9.662, 0.844, 5.238], [1.021, 2.878, 5.107], [1.15, 9.013, 8.268], [8.073, 1.795, 11.338], [6.418, 6.306, 8.892], [2.187, 6.271, 7.761], [3.142, 3.153, 11.793], [4.562, 2.34, 11.632], [5.723, 0.973, 8.048], [9.543, 8.498, 9.837], [9.759, 0.509, 9.644], [6.803, 7.678, 8.12], [1.872, 5.429, 5.294], [10.202, 9.527, 8.752], [5.679, 7.827, 6.951], [3.569, 9.518, 14.7], [5.149, 3.364, 6.021], [10.038, 2.383, 5.627], [9.385, 9.998, 7.471], [8.171, 4.303, 7.449], [5.798, 0.552, 6.466], [2.296, 10.345, 10.127], [9.48, 3.697, 8.197], [8.848, 3.365, 5.087], [0.725, 3.991, 11.757], [4.233, 8.568, 6.756], [8.058, 8.543, 10.596], [9.619, 3.049, 9.681], [7.244, 10.468, 6.086], [8.555, 5.945, 5.317], [9.135, 7.288, 6.036], [5.729, 2.974, 12.607], [5.799, 2.413, 8.702], [8.223, 7.359, 7.395], [0.26, 7.228, 6.214], [1.817, 6.752, 6.249], [8.934, 8.699, 5.235], [8.64, 1.737, 9.858], [1.576, 1.776, 22.138], [5.789, 5.333, 18.56], [4.171, 3.526, 21.053], [0.819, 8.868, 18.52], [9.419, 7.026, 21.029], [4.329, 3.795, 18.946], [3.055, 5.275, 20.757], [8.876, 9.871, 14.785], [8.3, 5.277, 20.745], [3.219, 3.293, 17.33], [5.542, 3.53, 22.526], [7.984, 10.52, 22.563], [6.836, 1.774, 22.149], [9.802, 10.534, 18.659], [4.172, 7.028, 21.05], [8.431, 3.673, 17.151], [9.417, 10.526, 21.028], [2.728, 3.524, 22.574], [9.755, 6.979, 18.957], [2.349, 5.189, 17.185], [4.599, 1.303, 14.822], [6.836, 5.276, 22.146], [10.786, 3.526, 22.504], [1.581, 5.273, 22.139], [1.711, 3.333, 18.701], [5.979, 9.438, 13.772], [2.105, 6.84, 15.431], [5.581, 1.782, 20.567], [5.582, 8.776, 20.566], [7.985, 7.026, 22.56], [2.727, 7.026, 22.566], [4.668, 10.427, 18.647], [8.301, 8.775, 20.742], [10.828, 1.779, 20.548], [4.809, 8.552, 16.737], [9.678, 3.654, 18.72], [10.829, 8.78, 20.55], [6.905, 3.645, 18.556], [9.422, 3.299, 15.534], [6.838, 8.773, 22.144], [8.68, 7.085, 17.293], [7.984, 3.527, 22.562], [1.58, 8.777, 22.137], [7.097, 6.917, 18.664], [4.17, 10.529, 21.049], [5.54, 10.529, 22.521], [8.075, 9.521, 11.873], [2.726, 10.526, 22.57], [3.888, 10.576, 16.612], [1.788, 7.081, 18.641], [6.22, 1.627, 18.512], [7.188, 10.37, 18.526], [10.787, 7.027, 22.504], [5.54, 7.028, 22.526], [4.823, 5.418, 16.721], [6.002, 8.72, 18.391], [7.827, 1.76, 17.082], [3.186, 7.19, 17.133], [4.909, 1.978, 17.117], [0.766, 5.232, 18.533], [9.418, 3.527, 21.03], [0.841, 1.471, 18.455], [3.053, 1.778, 20.754], [10.829, 5.274, 20.552], [2.479, 1.4, 17.132], [3.056, 8.78, 20.756], [5.579, 5.281, 20.566], [1.794, 10.488, 19.178], [10.784, 10.532, 22.503], [8.3, 1.775, 20.751], [10.071, 8.611, 16.877], [8.687, 10.338, 16.752], [6.143, 3.877, 15.093], [10.222, 5.588, 16.79], [1.18, 5.294, 15.587], [4.872, 8.113, 14.183], [10.838, 2.389, 13.679], [7.654, 10.161, 13.498], [4.235, 0.847, 12.114], [1.009, 8.87, 14.827], [2.302, 9.093, 17.035], [5.693, 6.621, 14.607], [4.564, 0.04, 13.6], [4.482, 7.009, 18.893], [0.378, 5.144, 14.05], [7.453, 3.334, 11.936], [10.583, 1.136, 16.312], [1.099, 1.469, 11.123], [5.968, 2.334, 14.334], [7.498, 8.635, 16.841], [7.42, 5.512, 16.496]]}, "run_times": ["melt and quench of 2 cells with the learned potential PET-MAD, 64 runs (163 atoms): 3,071 to 5,896 s each on 4 vCPUs (AMD EPYC, Intel Xeon).", "r²SCAN relaxation, 128 runs (163 atoms): 116 to 960 s each on 16 vCPUs (AMD EPYC, Intel Xeon).", "HSE06 single point, 4 runs (163 atoms): 497 to 855 s each on 16 vCPUs (AMD EPYC, Intel Xeon)."]}